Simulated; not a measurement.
{"formula": "Fe9Ti7O24", "space_group": "P1", "property": "electric field gradients and quadrupole couplings", "method": {"name": "r²SCAN+U (U = 2.5 eV on Fe and 1.4 eV on Ti)", "program": "dft", "known_error": "In our tests on 74 crystals, none a known magnet or with a U, 83 quadrupole couplings lay typically 10% from the measured ones, but small ones can be far off, and in four salts with nearly degenerate d orbitals Fe's Mössbauer splittings were mostly 1.6 to 3 times too large."}, "notes": ["The gradients are for atoms at rest. Vzz is the tensor's principal value of largest size. A coupling is the size of eQVzz/h, for the isotope's tabulated quadrupole moment Q (Stone, IAEA, INDC(NDS)-0833, 2021). A site's number counts its element's sites in the structure's order.", "The gradients are those of the magnetic state, whose order, uneven filling of the orbitals or slight distortion can give a site a gradient or an asymmetry that the structure's symmetry forbids. Where it makes a site's atoms differ, the largest is given. An NQR line leaves out the hyperfine field of that order, which would split it.", "The remaining notes are on the crystal's structure and ground state.", "In our tests on oxides, the gap in r²SCAN with a U missed measured ones by 0.5 eV on average, and was about as often too wide as too narrow.", "r²SCAN+U can choose the wrong magnetic order, or give one to a crystal that really has none."], "caution": "Some of these results are doubtful; see the notes after them.", "values": {"sites": {"Fe1": {"Vzz_1e21_V_per_m2": 16.4, "asymmetry": 0.19}, "Fe2": {"Vzz_1e21_V_per_m2": -2.25, "asymmetry": 0.43}, "Fe3": {"Vzz_1e21_V_per_m2": 16.8, "asymmetry": 0.05}, "Fe4": {"Vzz_1e21_V_per_m2": 17.7, "asymmetry": 0.07}, "Fe5": {"Vzz_1e21_V_per_m2": 17.3, "asymmetry": 0.04}, "Fe6": {"Vzz_1e21_V_per_m2": 18.7, "asymmetry": 0.15}, "Fe7": {"Vzz_1e21_V_per_m2": 17.7, "asymmetry": 0.22}, "Fe8": {"Vzz_1e21_V_per_m2": 17.2, "asymmetry": 0.12}, "Fe9": {"Vzz_1e21_V_per_m2": -4.72, "asymmetry": 0.59}, "Ti1": {"Vzz_1e21_V_per_m2": -5.61, "asymmetry": 0.45, "Vzz_axis": "towards a neighbouring O", "isotope": "49Ti", "quadrupole_coupling_size_MHz": 33.5, "highest_NQR_line_MHz": 7.03}, "Ti2": {"Vzz_1e21_V_per_m2": 2.84, "asymmetry": 0.22, "Vzz_axis": "at 62° to its shortest bond (to O)", "isotope": "49Ti", "quadrupole_coupling_size_MHz": 16.9, "highest_NQR_line_MHz": 3.61}, "Ti3": {"Vzz_1e21_V_per_m2": 2.81, "asymmetry": 0.07, "Vzz_axis": "at 69° to its shortest bond (to O)", "isotope": "49Ti", "quadrupole_coupling_size_MHz": 16.8, "highest_NQR_line_MHz": 3.6}, "Ti4": {"Vzz_1e21_V_per_m2": 2.56, "asymmetry": 0.99, "isotope": "49Ti", "quadrupole_coupling_size_MHz": 15.3, "highest_NQR_line_MHz": 2.93}, "Ti5": {"Vzz_1e21_V_per_m2": 3.21, "asymmetry": 0.12, "Vzz_axis": "at 69° to its shortest bond (to O)", "isotope": "49Ti", "quadrupole_coupling_size_MHz": 19.2, "highest_NQR_line_MHz": 4.1}, "Ti6": {"Vzz_1e21_V_per_m2": 1.69, "asymmetry": 0.51, "Vzz_axis": "at 34° to its shortest bond (to O)", "isotope": "49Ti", "quadrupole_coupling_size_MHz": 10.1, "highest_NQR_line_MHz": 2.11}, "Ti7": {"Vzz_1e21_V_per_m2": 4.54, "asymmetry": 0.45, "Vzz_axis": "at 34° to its shortest bond (to O)", "isotope": "49Ti", "quadrupole_coupling_size_MHz": 27.1, "highest_NQR_line_MHz": 5.69}, "O1": {"Vzz_1e21_V_per_m2": -2.57, "asymmetry": 0.63, "isotope": "17O", "quadrupole_coupling_size_MHz": 1.59, "highest_NQR_line_MHz": 0.447}, "O2": {"Vzz_1e21_V_per_m2": -3.13, "asymmetry": 0.85, "isotope": "17O", "quadrupole_coupling_size_MHz": 1.94, "highest_NQR_line_MHz": 0.525}, "O3": {"Vzz_1e21_V_per_m2": -2.52, "asymmetry": 0.56, "isotope": "17O", "quadrupole_coupling_size_MHz": 1.56, "highest_NQR_line_MHz": 0.444}, "O4": {"Vzz_1e21_V_per_m2": -2.64, "asymmetry": 0.68, "isotope": "17O", "quadrupole_coupling_size_MHz": 1.63, "highest_NQR_line_MHz": 0.456}, "O5": {"Vzz_1e21_V_per_m2": -2.49, "asymmetry": 0.72, "isotope": "17O", "quadrupole_coupling_size_MHz": 1.54, "highest_NQR_line_MHz": 0.427}, "O6": {"Vzz_1e21_V_per_m2": -2.96, "asymmetry": 0.59, "isotope": "17O", "quadrupole_coupling_size_MHz": 1.83, "highest_NQR_line_MHz": 0.518}, "O7": {"Vzz_1e21_V_per_m2": -2.2, "asymmetry": 0.83, "isotope": "17O", "quadrupole_coupling_size_MHz": 1.36, "highest_NQR_line_MHz": 0.37}, "O8": {"Vzz_1e21_V_per_m2": -3.64, "asymmetry": 0.62, "isotope": "17O", "quadrupole_coupling_size_MHz": 2.25, "highest_NQR_line_MHz": 0.634}, "O9": {"Vzz_1e21_V_per_m2": -2.72, "asymmetry": 0.77, "isotope": "17O", "quadrupole_coupling_size_MHz": 1.69, "highest_NQR_line_MHz": 0.463}, "O10": {"Vzz_1e21_V_per_m2": -2.94, "asymmetry": 0.57, "isotope": "17O", "quadrupole_coupling_size_MHz": 1.82, "highest_NQR_line_MHz": 0.517}, "O11": {"Vzz_1e21_V_per_m2": -3.17, "asymmetry": 0.53, "isotope": "17O", "quadrupole_coupling_size_MHz": 1.96, "highest_NQR_line_MHz": 0.56}, "O12": {"Vzz_1e21_V_per_m2": -2.72, "asymmetry": 0.68, "isotope": "17O", "quadrupole_coupling_size_MHz": 1.68, "highest_NQR_line_MHz": 0.469}, "O13": {"Vzz_1e21_V_per_m2": -2.48, "asymmetry": 0.54, "isotope": "17O", "quadrupole_coupling_size_MHz": 1.54, "highest_NQR_line_MHz": 0.438}, "O14": {"Vzz_1e21_V_per_m2": -2.34, "asymmetry": 0.43, "isotope": "17O", "quadrupole_coupling_size_MHz": 1.45, "highest_NQR_line_MHz": 0.421}, "O15": {"Vzz_1e21_V_per_m2": -2.71, "asymmetry": 0.74, "isotope": "17O", "quadrupole_coupling_size_MHz": 1.68, "highest_NQR_line_MHz": 0.464}, "O16": {"Vzz_1e21_V_per_m2": -2.16, "asymmetry": 0.4, "isotope": "17O", "quadrupole_coupling_size_MHz": 1.34, "highest_NQR_line_MHz": 0.389}, "O17": {"Vzz_1e21_V_per_m2": -2.64, "asymmetry": 0.8, "isotope": "17O", "quadrupole_coupling_size_MHz": 1.64, "highest_NQR_line_MHz": 0.447}, "O18": {"Vzz_1e21_V_per_m2": -2.11, "asymmetry": 0.77, "isotope": "17O", "quadrupole_coupling_size_MHz": 1.31, "highest_NQR_line_MHz": 0.359}, "O19": {"Vzz_1e21_V_per_m2": -3.47, "asymmetry": 0.41, "isotope": "17O", "quadrupole_coupling_size_MHz": 2.15, "highest_NQR_line_MHz": 0.624}, "O20": {"Vzz_1e21_V_per_m2": -2.24, "asymmetry": 0.82, "isotope": "17O", "quadrupole_coupling_size_MHz": 1.39, "highest_NQR_line_MHz": 0.378}, "O21": {"Vzz_1e21_V_per_m2": -2.67, "asymmetry": 0.65, "isotope": "17O", "quadrupole_coupling_size_MHz": 1.65, "highest_NQR_line_MHz": 0.464}, "O22": {"Vzz_1e21_V_per_m2": -2.59, "asymmetry": 0.53, "isotope": "17O", "quadrupole_coupling_size_MHz": 1.6, "highest_NQR_line_MHz": 0.458}, "O23": {"Vzz_1e21_V_per_m2": -3.02, "asymmetry": 0.66, "isotope": "17O", "quadrupole_coupling_size_MHz": 1.87, "highest_NQR_line_MHz": 0.523}, "O24": {"Vzz_1e21_V_per_m2": -2.46, "asymmetry": 0.68, "isotope": "17O", "quadrupole_coupling_size_MHz": 1.52, "highest_NQR_line_MHz": 0.425}}}, "structure": {"cell": {"a": 5.103, "b": 5.52, "c": 15.081, "alpha": 83.64, "beta": 90.34, "gamma": 90.99}, "sites": [["Fe", "1a", 0, 0, 0], ["Fe", "1a", -0.0025, 0.0003, 0.7459], ["Fe", "1a", 0.0043, 0.5833, 0.6465], ["Fe", "1a", 0.0154, 0.5729, 0.1464], ["Fe", "1a", 0.0041, 0.0045, 0.4989], ["Fe", "1a", 0.5017, 0.0822, 0.3927], ["Fe", "1a", 0.499, 0.5048, 0.7502], ["Fe", "1a", 0.5083, 0.5019, 0.2486], ["Fe", "1a", 0.5194, 0.5035, 1.0026], ["Ti", "1a", 0.0105, 0.5752, 0.8967], ["Ti", "1a", 0.0031, -0.0066, 0.249], ["Ti", "1a", 0.0034, 0.5851, 0.3949], ["Ti", "1a", 0.5044, 0.0835, 0.145], ["Ti", "1a", 0.5012, 0.5034, 0.4989], ["Ti", "1a", 0.513, 0.0794, 0.8931], ["Ti", "1a", 0.51, 0.0886, 0.6429], ["O", "1a", 0.1401, 0.6417, 0.2804], ["O", "1a", 0.1475, 0.641, 0.7829], ["O", "1a", 0.1794, 0.9388, 0.1259], ["O", "1a", 0.1764, 0.9468, 0.6283], ["O", "1a", 0.1898, 0.3109, 0.4449], ["O", "1a", 0.2011, 0.3016, 0.9417], ["O", "1a", 0.306, 0.7679, 0.4509], ["O", "1a", 0.3294, 0.7934, 0.9425], ["O", "1a", 0.3424, 0.1259, 0.2683], ["O", "1a", 0.3515, 0.1281, 0.7805], ["O", "1a", 0.3832, 0.436, 0.1201], ["O", "1a", 0.3682, 0.4366, 0.6149], ["O", "1a", 0.6304, 0.1355, 0.0243], ["O", "1a", 0.6322, 0.1438, 0.5266], ["O", "1a", 0.667, 0.4522, 0.3749], ["O", "1a", 0.6818, 0.4283, 0.8771], ["O", "1a", 0.6948, 0.8175, 0.6928], ["O", "1a", 0.7043, 0.8172, 0.1917], ["O", "1a", 0.8044, 0.2872, 0.6989], ["O", "1a", 0.8236, 0.2701, 0.198], ["O", "1a", 0.8306, 0.9404, 0.8671], ["O", "1a", 0.8326, 0.6435, 0.5169], ["O", "1a", 0.8666, 0.6416, 0.0161], ["O", "1a", 0.869, 0.9399, 0.3636]], "relaxed_in": "r²SCAN+U (U = 2.5 eV on Fe and 1.4 eV on Ti)", "starting_structure": "a calculated one from the Materials Project"}, "ground_state": {"method": "r²SCAN+U", "program": "dft", "energy_above_hull_meV_per_atom": 15, "magnetic_order": "ferrimagnetic", "kind_of_order_is_decided_in_this_method": false}, "notes_on_the_results": {"notes": ["Where the asymmetry is near 1, Vzz's sign and axis say little.", "The remaining notes are on the crystal's structure and ground state.", "Another structure of this formula, one from the Materials Project in space group P1 too but with its atoms arranged differently, lies 6 meV per atom below the crystal.", "The magnetic order is undecided, since the lowest states are too close to rank with confidence.", "The electrons with a U may settle in several states, and this is the lowest that a search found in this cell."]}, "run_times": {"this_property": ["r²SCAN+U single point with electric field gradients (40 atoms, 100 k-points, spin-polarised): 4.2 min on 16 vCPUs (AMD EPYC)."]}}